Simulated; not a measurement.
{"material": "amorphous SiO₂/largely crystalline HfO₂ with an oxide layer of 50% P and 50% V, at 10.9×10¹⁴ cations/cm²", "family": "thinner and thicker dipole layers between amorphous silica and largely crystalline hafnia", "design": {"dopant": "P", "codopant": "V", "share": 50, "cations": 12}, "added_cations_1e14_per_cm2": {"P": 5.44, "V": 5.44}, "method": "Learned potentials made this structure. NEP89 quenched the two films, and PET-MAD relaxed them, and then, with every mass set to 25 u, melted the middle of the stack at 5000 K, held it at 3200 K for 4.5 ps, cooled it to 1400 K in 9 ps and then to 100 K, and relaxed it. r²SCAN at 500 eV (PAW, Γ point, dipole correction) then relaxed it for up to 12 steps, towards 0.12 eV/Å. Atoms tagged 0 stayed where the potentials put them, and those tagged 2 moved as one body. The undoped stacks' and crystalline oxides' values were calculated beforehand in the DFT code, with the same PAW files. A threshold shift is the vacuum step of a blank, which is the same stack with a layer of HfO₂, less this stack's. In trials with P alone, at eight cations a cell, no chain of bonds joined the silica to the hafnia in 3 of 16 cells. The shift of such a cell is that of two separate faces with the oxide between them, and not of a bonded gate stack. The blank's layer has as many cations as this one. What HSE06 adds to the blank is taken from a blank with eight. No cell was tested for whether bonds still join the silica to the hafnia.", "check_against_measurements": "At this dose the method failed its check. With La, Al and Y, mean shifts from the blank were 0.37 V off, where predicting no shift gives 0.29, though the three came out in the measured order. From the stack with no layer, which wasn't the check's zero, they were 0.20 V off. The measured values were interpolated or scaled from other doses, and the other elements and quantities are unchecked at this one. No measured shift was compared for P. No measured shift was compared for V.", "limits": "There is no silicon channel, gate metal or fixed charge, and the layer was put at the interface by hand. The potentials have no explicit long-range electrostatics. PET-MAD's energies favour large dipoles more than r²SCAN's do, so it probably exaggerates differences between layers. The slab's free faces can set its gap. The melt's height is fixed by an assumed volume for each oxide, which the added thickness mostly repeats.", "note": "This is one small glass. Its step scatters from glass to glass by 0.6 to 1.2 V, depending on the layer, so only the mean of many is a prediction. A state's shares are as the DFT code divides it among the atoms, and another division would give other shares.", "zero_of_the_shifts": "The blank only adds HfO₂ to HfO₂, which should shift nothing, yet its vacuum step lies 0.41 ± 0.05 V from that of the stack with no layer, for an unknown cause. So the zero of these shifts is unsure by about that much, and those from the blank were mostly more negative than the measured ones.", "r2SCAN": {"vacuum_step_hafnia_less_silica_eV": 0.435, "slab_gap_eV": 1.661, "highest_filled_state_shares": {"Si": 0.0, "O": 0.95, "Hf": 0.05, "P": 0.0, "V": 0.0}, "lowest_empty_state_shares": {"Si": 0.01, "O": 0.25, "Hf": 0.0, "P": 0.0, "V": 0.74}, "threshold_shift_V": -1.958, "largest_force_left_eV_per_angstrom": 1.266, "dopants": {"P": {"effective_coordination_number": 3.87, "oxygen_bond_angstrom": 1.533, "share_of_its_oxygens_on_Si": 0.14, "share_of_its_oxygens_on_Hf": 0.45}, "V": {"effective_coordination_number": 3.61, "oxygen_bond_angstrom": 1.708, "share_of_its_oxygens_on_Si": 0.13, "share_of_its_oxygens_on_Hf": 0.43}}, "Si_O_Si_bridges": 45, "oxygens_on_one_Si": 6, "O_O_bonds": 0}, "structure_from_the_learned_potentials": {"cell_angstrom": [10.5, 10.5, 32.0], "elements": "Si O O O O O O O O O Si Si O Si O O O O O Si O O Si Si Si O O Si O O O O O Si Si Si Si O O O Si O Si O O Si O Si O O O O O O O Si Si O O Si O Si Si O O Si O O O O O Si Hf Hf O Hf Hf O O O Hf O Hf O O O O O O O O O O O Hf Hf O O O O O O O O O O O Hf O O O Hf O Hf Hf O Hf O O Hf O Hf Hf O O Hf O O Hf O O Hf Hf O Hf O O O Hf O Hf O O Hf O O P P O V O O P O O O O O O O O V O V O O O V O V O O O O O O O P O O P P O V O O", "tags": "010010000000111110100001100110100011110101010110101010110010011000011110111212122212222222211122112221121221121212111212122211122111212111121221111111111111111111111111111111111111111111", "positions_angstrom": [[1.001, 0.464, 6.278], [0.623, 9.303, 10.019], [0.733, 9.462, 5.652], [10.414, 1.648, 5.937], [2.633, 9.705, 11.652], [9.079, 9.995, 8.616], [3.467, 5.588, 7.491], [7.79, 6.24, 5.29], [2.524, 7.428, 5.665], [0.857, 7.606, 7.603], [3.625, 1.691, 6.742], [9.263, 5.832, 5.873], [9.444, 2.394, 12.161], [4.051, 10.263, 11.242], [7.214, 6.065, 13.604], [7.26, 3.796, 12.469], [8.108, 6.852, 11.098], [1.061, 4.887, 7.84], [0.393, 0.153, 12.264], [0.24, 6.236, 8.233], [2.949, 3.075, 7.229], [9.174, 3.035, 7.97], [0.988, 7.881, 6.001], [9.197, 5.79, 10.686], [2.508, 3.862, 11.299], [4.939, 6.402, 5.342], [7.831, 2.153, 5.912], [0.227, 1.625, 11.566], [10.441, 6.366, 9.792], [4.55, 7.909, 7.422], [4.39, 1.213, 10.479], [6.599, 3.22, 7.97], [0.977, 0.293, 7.884], [2.572, 4.368, 8.103], [7.882, 2.406, 11.801], [0.018, 10.486, 9.118], [0.902, 6.247, 12.469], [7.409, 9.184, 10.49], [10.41, 6.859, 5.28], [6.163, 8.003, 12.461], [3.802, 6.824, 6.457], [7.6, 2.384, 10.214], [9.294, 2.764, 6.346], [8.408, 4.677, 9.808], [5.089, 1.95, 6.074], [6.791, 7.76, 10.991], [2.83, 4.005, 9.704], [7.906, 3.385, 8.947], [1.491, 2.652, 11.644], [3.947, 0.714, 7.975], [6.659, 7.582, 15.768], [9.305, 6.053, 7.497], [10.45, 1.343, 9.995], [6.349, 5.993, 7.452], [2.086, 5.34, 11.786], [6.002, 0.532, 13.392], [7.565, 9.588, 8.946], [6.233, 4.165, 5.515], [0.851, 7.835, 12.099], [6.339, 5.727, 5.846], [6.504, 0.295, 8.72], [4.947, 0.358, 9.157], [1.081, 9.328, 11.562], [2.498, 0.951, 5.83], [7.126, 8.416, 7.927], [6.422, 2.822, 6.383], [9.533, 4.225, 5.621], [10.019, 5.461, 12.063], [5.861, 7.12, 9.786], [3.82, 3.425, 12.313], [4.59, 9.437, 9.927], [5.906, 7.376, 8.157], [1.741, 2.628, 22.592], [8.702, 2.991, 22.582], [8.634, 9.54, 21.146], [8.704, 6.986, 26.291], [5.268, 8.225, 22.612], [1.7, 8.24, 24.706], [6.534, 9.976, 14.449], [1.704, 0.265, 24.901], [3.453, 9.652, 25.19], [5.203, 8.24, 24.708], [8.749, 5.263, 19.16], [10.456, 5.836, 26.714], [3.453, 3.029, 26.661], [8.703, 5.513, 24.905], [10.453, 8.276, 26.663], [5.202, 2.99, 24.705], [6.949, 3.028, 26.661], [6.952, 8.278, 26.666], [3.454, 0.589, 26.715], [1.508, 4.001, 21.139], [3.727, 8.7, 19.83], [10.45, 9.32, 23.034], [3.453, 4.401, 25.19], [10.453, 9.651, 25.193], [5.138, 4.563, 21.289], [10.015, 3.286, 15.378], [10.454, 3.028, 26.659], [6.952, 0.589, 26.72], [1.704, 2.991, 24.705], [6.81, 7.075, 22.26], [3.61, 0.908, 19.242], [3.454, 5.838, 26.717], [3.342, 4.074, 23.059], [8.702, 8.24, 24.708], [5.205, 0.265, 24.901], [10.424, 0.084, 21.399], [1.204, 5.721, 16.603], [5.202, 5.515, 24.902], [6.995, 6.271, 18.442], [6.953, 9.651, 25.195], [6.948, 1.699, 22.396], [1.705, 6.985, 26.288], [5.301, 3.054, 22.478], [7.885, 3.323, 19.255], [7.012, 0.269, 21.044], [8.702, 0.264, 24.906], [3.637, 6.92, 22.38], [5.204, 1.736, 26.288], [7.023, 4.071, 23.131], [8.703, 1.736, 26.29], [5.203, 6.986, 26.291], [6.952, 5.839, 26.715], [3.359, 9.374, 23.016], [3.283, 10.459, 21.028], [5.277, 9.853, 21.278], [10.454, 0.588, 26.715], [1.704, 1.738, 26.288], [9.244, 6.694, 20.937], [3.54, 1.614, 22.278], [1.755, 7.984, 22.628], [6.952, 4.402, 25.19], [10.457, 4.191, 23.115], [10.454, 4.402, 25.189], [9.685, 7.053, 18.417], [7.006, 9.451, 23.101], [3.28, 0.818, 16.073], [8.54, 8.008, 22.542], [1.706, 5.516, 24.898], [1.167, 3.013, 19.25], [3.449, 8.279, 26.66], [8.702, 2.99, 24.706], [3.312, 5.223, 21.212], [10.434, 1.569, 22.833], [1.257, 6.285, 14.034], [4.407, 3.23, 13.724], [9.051, 4.3, 15.786], [4.444, 7.61, 17.654], [10.411, 5.632, 21.78], [3.594, 6.221, 19.479], [4.724, 2.516, 17.742], [6.967, 4.641, 13.746], [9.118, 4.38, 21.149], [5.385, 4.433, 13.951], [3.341, 3.364, 19.628], [8.96, 1.672, 20.852], [7.608, 0.83, 19.084], [9.354, 5.767, 15.255], [9.951, 1.94, 18.636], [1.992, 2.714, 17.376], [3.355, 2.327, 16.491], [5.234, 1.951, 13.917], [0.298, 8.229, 18.052], [0.135, 4.608, 19.022], [0.25, 8.226, 16.234], [1.574, 9.365, 21.156], [6.3, 7.549, 17.554], [7.164, 1.14, 12.465], [0.414, 6.584, 15.561], [10.321, 6.767, 23.107], [7.607, 3.96, 14.972], [8.602, 4.497, 17.197], [5.477, 2.127, 20.283], [3.401, 3.316, 14.851], [1.423, 6.449, 21.27], [4.825, 10.3, 12.62], [3.454, 7.597, 18.845], [1.413, 1.417, 20.735], [10.499, 9.574, 18.922], [8.581, 1.986, 19.305], [4.354, 2.253, 19.251], [2.018, 7.743, 18.298], [7.002, 8.185, 14.126], [6.799, 8.874, 18.258], [8.546, 8.337, 13.912]]}, "structure_after_r2SCAN": {"cell_angstrom": [10.5, 10.5, 32.0], "elements": "Si O O O O O O O O O Si Si O Si O O O O O Si O O Si Si Si O O Si O O O O O Si Si Si Si O O O Si O Si O O Si O Si O O O O O O O Si Si O O Si O Si Si O O Si O O O O O Si Hf Hf O Hf Hf O O O Hf O Hf O O O O O O O O O O O Hf Hf O O O O O O O O O O O Hf O O O Hf O Hf Hf O Hf O O Hf O Hf Hf O O Hf O O Hf O O Hf Hf O Hf O O O Hf O Hf O O Hf O O P P O V O O P O O O O O O O O V O V O O O V O V O O O O O O O P O O P P O V O O", "tags": "010010000000111110100001100110100011110101010110101010110010011000011110111212122212222222211122112221121221121212111212122211122111212111121221111111111111111111111111111111111111111111", "positions_angstrom": [[1.001, 0.464, 6.278], [0.603, 9.304, 10.031], [0.733, 9.462, 5.652], [10.414, 1.648, 5.937], [2.577, 9.797, 11.638], [9.079, 9.995, 8.616], [3.467, 5.588, 7.491], [7.79, 6.24, 5.29], [2.524, 7.428, 5.665], [0.857, 7.606, 7.603], [3.625, 1.691, 6.742], [9.263, 5.832, 5.873], [9.327, 2.399, 12.148], [4.031, 10.2, 11.195], [6.999, 5.842, 13.761], [6.982, 3.746, 12.278], [8.132, 6.828, 11.126], [1.061, 4.887, 7.84], [0.311, 0.158, 12.267], [0.24, 6.236, 8.233], [2.949, 3.075, 7.229], [9.174, 3.035, 7.97], [0.988, 7.881, 6.001], [9.215, 5.772, 10.69], [2.462, 3.83, 11.274], [4.939, 6.402, 5.342], [7.831, 2.153, 5.912], [0.133, 1.636, 11.579], [10.437, 6.375, 9.786], [4.55, 7.909, 7.422], [4.43, 1.162, 10.49], [6.599, 3.22, 7.97], [0.977, 0.293, 7.884], [2.572, 4.368, 8.103], [7.764, 2.361, 11.759], [0.014, 10.49, 9.125], [0.938, 6.231, 12.44], [7.384, 9.151, 10.487], [10.41, 6.859, 5.28], [6.173, 7.855, 12.487], [3.802, 6.824, 6.457], [7.586, 2.337, 10.16], [9.294, 2.764, 6.346], [8.414, 4.661, 9.819], [5.089, 1.95, 6.074], [6.8, 7.713, 11.009], [2.807, 3.96, 9.683], [7.906, 3.385, 8.947], [1.375, 2.692, 11.647], [3.947, 0.714, 7.975], [6.302, 7.461, 15.857], [9.305, 6.053, 7.497], [10.415, 1.345, 9.998], [6.349, 5.993, 7.452], [2.116, 5.34, 11.727], [5.97, 0.37, 13.344], [7.565, 9.588, 8.946], [6.233, 4.165, 5.515], [0.88, 7.832, 12.108], [6.339, 5.727, 5.846], [6.504, 0.295, 8.72], [4.945, 0.333, 9.146], [1.044, 9.346, 11.582], [2.498, 0.951, 5.83], [7.126, 8.416, 7.927], [6.422, 2.822, 6.383], [9.533, 4.225, 5.621], [10.057, 5.434, 12.043], [5.872, 7.099, 9.785], [3.762, 3.305, 12.233], [4.518, 9.396, 9.848], [5.906, 7.376, 8.157], [1.079, 1.645, 22.251], [8.07, 1.949, 22.209], [7.955, 8.659, 20.819], [8.077, 5.91, 25.958], [4.672, 7.283, 22.178], [1.074, 7.164, 24.374], [6.495, 9.83, 14.42], [1.077, -0.811, 24.569], [2.826, 8.576, 24.858], [4.576, 7.164, 24.376], [8.323, 4.461, 18.946], [9.829, 4.76, 26.382], [2.826, 1.953, 26.329], [8.076, 4.437, 24.572], [9.826, 7.2, 26.331], [4.575, 1.913, 24.372], [6.322, 1.952, 26.328], [6.326, 7.202, 26.333], [2.828, -0.487, 26.382], [0.949, 3.046, 20.806], [3.443, 7.401, 20.05], [9.82, 8.26, 22.632], [2.827, 3.325, 24.858], [9.826, 8.575, 24.86], [4.521, 3.504, 20.972], [9.741, 2.635, 15.513], [9.827, 1.952, 26.327], [6.325, -0.487, 26.387], [1.077, 1.915, 24.373], [6.171, 6.132, 21.679], [3.104, -0.192, 18.886], [2.827, 4.762, 26.385], [2.709, 3.036, 22.74], [8.076, 7.164, 24.376], [4.578, -0.812, 24.568], [9.818, -0.922, 20.98], [1.162, 5.182, 16.476], [4.575, 4.439, 24.569], [6.644, 5.828, 18.293], [6.326, 8.575, 24.862], [6.4, 0.696, 21.89], [1.078, 5.909, 25.956], [4.737, 1.993, 22.154], [7.464, 2.555, 18.72], [6.419, -0.599, 20.297], [8.075, -0.812, 24.573], [3.006, 5.867, 22.222], [4.577, 0.66, 25.956], [6.412, 3.024, 22.794], [8.076, 0.66, 25.958], [4.576, 5.91, 25.958], [6.325, 4.763, 26.382], [2.763, 8.378, 22.677], [2.741, 9.525, 20.786], [4.744, 9.109, 21.036], [9.827, -0.488, 26.383], [1.078, 0.662, 25.956], [8.701, 5.774, 20.642], [2.925, 0.639, 21.97], [1.168, 7.021, 22.314], [6.325, 3.326, 24.857], [9.892, 3.134, 22.77], [9.827, 3.325, 24.857], [9.459, 6.304, 18.288], [6.361, 8.322, 22.843], [2.759, 0.237, 15.35], [7.87, 7.064, 22.2], [1.079, 4.44, 24.566], [0.661, 2.106, 18.916], [2.822, 7.203, 26.328], [8.076, 1.914, 24.374], [2.737, 4.257, 21.034], [9.771, 0.554, 22.419], [1.29, 6.193, 14.0], [4.238, 2.993, 13.672], [8.847, 3.782, 15.63], [4.063, 6.786, 17.67], [9.833, 4.642, 21.54], [2.882, 5.138, 19.126], [4.174, 1.482, 17.348], [6.766, 4.411, 13.681], [8.515, 3.442, 20.854], [5.213, 4.172, 14.026], [2.781, 2.271, 19.26], [8.372, 0.77, 20.313], [7.124, 0.094, 18.393], [9.399, 5.126, 14.982], [9.495, 1.128, 18.158], [1.513, 1.853, 16.994], [2.868, 1.63, 16.074], [5.075, 1.72, 13.833], [-0.038, 7.558, 18.01], [-0.374, 3.74, 18.724], [-0.028, 7.635, 16.215], [1.027, 8.415, 20.833], [5.85, 7.086, 17.587], [7.102, 1.071, 12.435], [0.326, 6.062, 15.48], [9.68, 5.694, 22.858], [7.55, 3.469, 14.613], [8.132, 4.228, 16.866], [4.966, 1.128, 19.811], [3.128, 2.974, 14.691], [0.818, 5.485, 21.0], [4.881, 10.069, 12.511], [3.026, 6.607, 18.828], [0.827, 0.484, 20.374], [9.926, 8.892, 18.817], [8.108, 1.186, 18.779], [3.785, 1.187, 18.848], [1.719, 7.248, 18.325], [6.845, 8.003, 14.232], [6.076, 8.345, 18.548], [8.395, 8.044, 14.168]]}, "run_times": ["melt and quench of 2 cells with the learned potential PET-MAD, 64 runs (186 atoms): 2,482 to 6,458 s each on 4 vCPUs (AMD EPYC, Intel Xeon).", "r²SCAN relaxation, 127 runs (186 atoms): 178 to 1,046 s each on 16 vCPUs (AMD EPYC, Intel Xeon).", "HSE06 single point, 4 runs (186 atoms): 775 to 1,343 s each on 16 vCPUs (AMD EPYC, Intel Xeon)."]}